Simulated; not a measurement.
{"formula": "BiSb3Te6", "space_group": "R-3m", "property": "barrier to an ion's migration", "of": {"ion": "Bi", "charge": 3, "mechanism": "vacancy", "path": "the easiest"}, "method": {"name": "HSE06 in a supercell, on paths from nudged elastic bands in the learned potential PET-OMat", "program": "The DFT code, with UPET 0.3.1 and ASE 3.30 for the paths", "known_error": "In our tests on 21 barriers of charged defects in insulators, nearly all of them vacancies, HSE06 missed the measured one by 0.16 eV on average and was too low in 17, where r²SCAN missed by 0.13 eV; none of those had a charge of over 2, for which supercells err more."}, "notes": ["The barrier is the least energy, above the lowest form of one isolated vacancy, at which the hops that were found join into an endless path. The energy to make the vacancy, its binding to other defects, and zero-point motion are left out.", "The potential's own figures and the size corrections come from structures that the learned potential PET-OMat relaxed and DFT didn't. The potential was trained on PBE, and has no notion of charge.", "Each energy has its own size correction, for the strain between the defect and its periodic copies, which the potential finds in a cell of 320 atoms. By a sum over point charges, the charge's interaction with its copies makes the barrier too high by about 0.9 eV divided by the static permittivity, which wasn't calculated.", "HSE06 samples the supercell's whole zone with a mesh of 4 k-points.", "Within one search, any second potential only recalculates the energies, with no atom moved, and its figures aren't given here.", "The search follows a limited number of forms and hops, and can miss a lower path.", "Fixed settings of the search for hops, unless a run says otherwise: BFGS relaxes the defect's forms to 0.015 eV/Å or for 150 steps, whichever comes first. Each hop is first relaxed halfway along, in up to 5 of the roomiest ways past the atoms in between. Only hops that may bear on a barrier, and a few more, get a band, by one of those ways. Another way gets one only if its middle lies below that band's top, so a lower way can be missed. A band starts with 5 to 9 images between its ends, and has springs of 1 eV/Å² and the improved tangent. FIRE moves it to 0.3 eV/Å or for 25 steps, and then, with its top image climbing and looser limits for the others, to 0.04 eV/Å or for 80 steps. A band that passes a resting place is split there. A top image that hasn't settled is then moved on its own, by BFGS. A hop is given up if its ends relax to other places, if over 0.12 eV/Å is left on its top image, or if an atom jumps over 2.2 Å between images. In a larger cell BFGS relaxes each form and saddle to 0.01 eV/Å or for 110 steps, with a saddle kept from moving along its band. Any band still running 120 minutes into the search is stopped, and so is any relaxation at 180 minutes.", "Fixed settings of DFT's correction of a hop: it takes up to 10 quasi-Newton steps, which start from the potential's force constants and move no atom over 0.2 Å. They end once the next is predicted to change the energy by under 0.02 eV, or 0.06 after the last that is allowed, and that change is added. A saddle whose first forces reach 0.15 eV/Å (rms) is also tested by a step off it, if any step is left. HSE06 takes its own such steps after the semilocal functional's, from that one's geometry and force constants wherever it has settled the cell.", "The values leave out spin–orbit coupling.", "The remaining notes are on the crystal's structure and ground state.", "The ground state's band edges weren't searched for again with spin–orbit coupling, so its gap with that may be too wide. The ground state's two gaps alone don't show whether spin–orbit coupling has inverted the bands.", "Without spin–orbit coupling, the gap in r²SCAN+rVV10 of a compound of Pb, Bi or Po can be far wider than the real one, as it is in PbTe and Bi₂Te₃.", "With spin–orbit coupling a gap in r²SCAN+rVV10 is usually too narrow, unless the bands are inverted, so it needn't be nearer the real one than the gap without."], "caution": "Some of these results are doubtful; see the notes after them.", "values": {"barrier_by_its_own_sites_alone_eV": 1.63, "path_crosses_the_crystal": "in the ab plane", "hops_calculated_in_DFT": [{"between": "two Bi sites", "length_Å": 8.63, "direction": "along a", "saddle_above_the_lowest_form_eV": 1.63}], "neighbours_of_the_moving_ion": {"at_the_limiting_saddle": "4 Te at 2.85 to 3.03 Å and 2 Sb at 3.67 to 3.88 Å", "nearest_other_atom_there": "Te at 4.44 Å", "nearest_Te_when_it_is_on_its_lattice_site": "6 at 3.06 to 3.21 Å"}, "size_correction_in_the_barrier_eV": -0.43, "by_the_learned_potential_alone": {"barrier_by_its_own_sites_alone_eV": 2.12, "energies_along_the_limiting_hop_without_size_correction_eV": [0.0, 1.46, 2.16, 2.54, 1.7, 1.31, 1.65, 2.54, 2.18, 1.49, 0.0], "limiting_hop_bows_by_Å": 2.9}}, "structure": {"cell": {"a": 8.628, "c": 31.106}, "sites": [["Bi", "6c", 0, 0, 0.3984], ["Sb", "18h", 0.1659, 0.8341, 0.9363], ["Te", "3a", 0, 0, 0], ["Te", "6c", 0, 0, 0.2162], ["Te", "9e", 0.5, 0, 0], ["Te", "18h", 0.1621, 0.8379, 0.1192]], "relaxed_in": "r²SCAN+rVV10", "starting_structure": "an ordered model of a disordered alloy, made by putting other elements into a structure from the Materials Project or the Crystallography Open Database and relaxing it with the learned potential PET-OMat"}, "ground_state": {"method": "r²SCAN+rVV10", "program": "dft", "energy_above_hull_meV_per_atom": 0, "magnetic_order": "none"}, "notes_on_the_results": {"notes": ["Only hops between Bi's own sites were tried, and the limiting one is 8.63 Å long, while Sb has like sites 4.31 Å from them. A path by way of those is probably lower, so this needn't be Bi's real barrier. In three zinc-blende alloys, an ion's barrier by such long hops was 1.7 to 2.3 times that by short ones, at a composition where it had most of the sites.", "The supercell has 80 atoms and repeats every 14.4 Å, with the crystal's lattice held. The vacancy is made by removing Bi³⁺, against a uniform background charge, so no polaron goes with it. A real vacancy may take a lower charge than that. The lattice is r²SCAN+rVV10's, and HSE06's own could give another barrier. Nothing is added to HSE06 for the dispersion forces that the ground state's method has. PET-MAD was tried first, but didn't reach the saddle of a hop that might decide the barrier. The potential has no notion of charge, so its own energies may be those of another charge.", "As the potential relaxes it, the path of the 1.63 eV hop bows 2.9 Å, so there may be other ways between its ends, which weren't followed.", "In the potential, and before any correction for the cell's size, the limiting hop has a resting place on the way, 1.23 eV below the saddle.", "For comparison, r²SCAN+rVV10 by the DFT code puts the limiting saddle 1.80 eV above the same form of the vacancy, with the same correction for the cell's size, where HSE06 has 1.63.", "On the vacancy as r²SCAN+rVV10 had relaxed it, HSE06 found forces of 0.12 eV/Å (rms), and took 1 step, which moved atoms by up to 0.04 Å. On the saddle as r²SCAN+rVV10 had relaxed it, HSE06 found forces of 0.13 eV/Å (rms), and took 2 steps, which moved atoms by up to 0.20 Å.", "Of 3 candidate hops, the potential has a finished band for each. With no correction for the cell's size, it has the limiting hop's top at 2.54 eV. The lowest hops that this calculation left to the potential are one of 6.32 Å along c, with its top at 1.39 eV; one of 6.42 Å, at 3.25 eV."]}, "run_times": {"this_property": ["HSE06 single point (20 atoms, 4 k-points): 13 s on 16 vCPUs (AMD EPYC).", "HSE06 single point, 5 runs (79 atoms, 4 k-points, charged cell): 2.4 to 2.9 min each on 32 vCPUs (AMD EPYC), summing to 13 min.", "r²SCAN+rVV10 single point (20 atoms, 4 k-points): 10 s on 4 vCPUs (AMD EPYC).", "r²SCAN+rVV10 single point, 7 runs (79 atoms, 4 k-points, charged cell): 19 to 44 s each on 16 vCPUs (AMD EPYC), summing to 3.5 min.", "The learned potential PET-MAD, relaxations and nudged elastic bands for a vacancy's hops, then single points of the smaller cell in PET-OMat (79 atoms, at least 1 path, minima and saddles relaxed again with 319 atoms): 11 min on 16 vCPUs (AMD EPYC).", "The learned potential PET-OMat, relaxations and nudged elastic bands for a vacancy's hops, then single points of the smaller cell in PET-MAD (79 atoms, at least 3 paths, minima and saddles relaxed again with 319 atoms): 36 min on 16 vCPUs (AMD EPYC).", "The learned potential PET-OMat, finite-difference Hessian to precondition DFT's steps, 2 runs (79 atoms): 51 s each on 4 vCPUs (AMD EPYC).", "Together these used 21 vCPU-hours."]}}